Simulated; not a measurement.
{"step": "Ru(C2H5)Cp(CO)2* + O* → Ru(C2H5)(CO)2* + cyclo[CH(O)CHCHCHCH]*", "abbreviations": {"Cp": "cyclopentadienyl, C5H5"}, "face": "Ru(0001)", "about": "Part of a network of reactions for the thermal atomic layer deposition of Ru on itself. The slab was cut from the crystal at rev-vdW-DF2's lattice (a = 2.711, c = 4.276 Å), and is 6.4 Å thick, with its lowest 50% of atoms held. In rev-vdW-DF2's tests of this slab with Cl, CO and an adatom, a finer k-mesh than the energies' moved an energy of adsorption by up to 0.01 eV (0.5%), a wider cell (where the site was the same) by 0.01 eV (0.6%), and more held layers by 0.07 eV (3.3%), where the percentages are of those energies' mean size.", "method": "Plane-wave PAW DFT in our DFT code. rev-vdW-DF2 made the structures and vibrations, from starts that learned potentials proposed, and r²SCAN+rVV10, optB88-vdW and RPBE are single points on those structures. optB88-vdW is close kin to rev-vdW-DF2, so their agreement shows little, and RPBE has no dispersion, so it binds large fragments too weakly. A star marks what is adsorbed. Each fragment is alone in its cell on a clean face, where a film that grows is crowded and rough. Energies are electronic, with no zero-point energy unless they say so. The slab is Ru100, with its lowest 50 atoms held, in a cell of 1.59 nm² by 25 Å, with a dipole correction. Its k-mesh is 2×2 shifted for structures and 3×3 shifted for energies, which are extrapolated from a Gaussian smearing of 0.2 eV. Each energy had a search for lower electronic states. rev-vdW-DF2's also tested for a magnet, and the other methods have spin only where it found one. Wavenumbers are with the slab held still, so by the reduced mass the stretch of a bond to one of its atoms is too low, by up to about half where that atom is much the lighter. Reactants and products are each at their lowest found, and apart, from runs that aren't among those timed here. For a metal complex that any cycle doses, a whole silane, H2, O2, O3 and N2O, that is only among the forms in which it lands from the gas. Atoms count as bonded within 1.22 times the sum of their covalent radii plus 0.1 Å, and hollows of different stacking aren't told apart.", "search": "The learned potential PET-MAD began 64 scans, and refined the lowest. Another learned potential climbed from 32 copies of the lowest tops. DFT tried 3 of the lowest paths, and a lower one may exist. Moves between sites and conformers are taken to be faster than the step. One calculator jumped between all these structures, which is the likely cause of any warning on its trajectory's energy.", "known_errors": ["Against 15 barriers of small molecules on Ru, Rh, Ir and NiAl, derived from measurements (three are those of functionals that match molecular beams, one of them RPBE), the mean absolute error was 0.41 eV (46% of the mean size) in rev-vdW-DF2, 0.50 (55%) in r²SCAN+rVV10, 0.35 (39%) in optB88-vdW and 0.16 (18%) in RPBE. On average rev-vdW-DF2 put the 7 from the gas 0.56 eV (77%) too low, the 5 splittings on the surface 0.29 eV (31%) too low and the 3 recombinations 0.28 eV (22%) too high. In rev-vdW-DF2, 29 differences between them of over 0.2 eV (0.87 on average) were 58% off, and 86% had the right sign. So rev-vdW-DF2 missed our pass mark (0.2 eV and 25%, with differences under 50% off and 85% right in sign). RPBE met it. Trends between faces are barely tested. No measured case had a halogen, a precursor or a large ligand, or was on Mo or a silicide.", "In all 26 whole reactions that were checked against tabulated enthalpies (of metal halides, carbonyls and RuO₄), all four methods put the way from the gaseous precursor to the film too far uphill, by a mean 1.6 to 1.9 eV a molecule (47% to 57% of the mean size). Their spread doesn't show this error, and how it's shared among the steps is unknown.", "A random 162 steps were searched again on PET-MAD alone, about three times as hard and from another seed. In rev-vdW-DF2 its top was over 0.1 eV lower (about 14% of a typical barrier) in 24, and that much higher in 11. Only 10 of the lower ones were converged saddles that lead to the products, and those were at most 0.5 eV lower.", "As a test of the program alone, VASP made r²SCAN+rVV10 single points on the same structures for 1099 steps of smaller fragments without spin. Its barriers differed from our DFT code's by a mean 0.004 eV (0.6% of their mean size), and by at most 0.03."], "outcome": "On the lowest proposed path DFT couldn't converge this step's saddle, so the barrier is only an estimate, which may be too high or too low. The top is no stationary point: DFT relaxed it with its reacting coordinates held where PET-MAD's path was highest, and with springs on any other bond within the adsorbate that was about to part. Its distances from the slab were held too, as a first relaxation slid away from that point or was otherwise unsound. ", "reaction_energy_eV": {"rev-vdW-DF2": 0.22, "r²SCAN+rVV10": 0.29, "optB88-vdW": 0.23, "RPBE": 0.08, "range": "0.21 eV, 102% of their mean size (0.07 eV without RPBE)", "signs": "agree"}, "in_rev-vdW-DF2": {"apart": {"Ru(C2H5)Cp(CO)2*": "Ru to 3 Ru; C to 3 Ru (×2); O to 1 Ru (×2)", "O*": "O to 3 Ru", "Ru(C2H5)(CO)2*": "Ru to 3 Ru; C to 1 Ru (×2)", "cyclo[CH(O)CHCHCHCH]*": "O to 1 Ru; C to 1 Ru (×3); C to 2 Ru"}, "at_the_top": {"bonds_to_the_slab_Å": {"Ru1–Ru(s)": [2.44, 2.65, 2.69], "C9–Ru(s)": [2.18], "C11–Ru(s)": [2.3], "C19–Ru(s)": [2.02, 2.08, 2.13], "C21–Ru(s)": [2.02], "O23–Ru(s)": [2.04, 2.06, 2.06]}, "own_bonds_Å": {"Ru1–C2": 2.11, "Ru1–C5": 2.49, "C2–C5": 1.49, "C5–H7": 1.15, "C9–C11": 1.49, "C11–C13": 1.45, "C13–C15": 1.38, "C9–C17": 1.48, "C15–C17": 1.43, "Ru1–O20": 2.23, "C19–O20": 1.26, "Ru1–C21": 1.99, "C21–O22": 1.19}, "bader_charge_e": -1.54, "bader_charges_e": {"Ru1": 0.52, "C2": -0.14, "C5": -0.02, "C9": -0.19, "C11": -0.15, "C13": -0.02, "C15": -0.02, "C17": 0.11, "C19": 0.37, "O20": -1.08, "C21": 0.66, "O22": -1.11, "O23": -0.86}, "work_function_eV": {"clean": 5.29, "with_it": 4.64}, "d_band_centre_of_the_bonded_atoms_when_clean_eV": -1.46, "largest_move_of_a_slab_atom_Å": 0.16, "wavenumbers_cm-1": "337i 32 49 60 69 84 90 104 112 122 152 185 203 208 236 252 270 285 319 336 363 387 406 407 429 436 446 454 555 574 666 710 746 790 796 843 868 887 898 916 964 1017 1033 1043 1055 1068 1087 1130 1220 1224 1284 1348 1357 1371 1389 1425 1445 1451 1720 2461 2876 2977 2986 2994 3040 3062 3086 3123 3155", "structure_Å": "Ru1 0.00 0.00 2.12; C2 -1.36 1.17 3.24; H3 -1.15 2.23 3.06; H4 -2.42 0.94 3.07; C5 -0.72 0.57 4.44; H6 -0.15 1.28 5.04; H7 0.07 -0.22 4.15; H8 -1.41 -0.03 5.05; C9 4.58 -2.65 2.04; H10 4.72 -3.74 2.20; C11 3.22 -2.09 2.26; H12 2.41 -2.78 2.53; C13 3.43 -0.95 3.13; H14 2.63 -0.34 3.54; C15 4.77 -0.76 3.40; H16 5.19 0.04 4.02; C17 5.54 -1.77 2.75; H18 6.50 -2.14 3.12; C19 2.19 1.45 1.38; O20 1.72 1.36 2.54; C21 -0.39 -1.95 2.17; O22 -0.47 -2.74 3.07; O23 6.47 -0.99 1.32; Ru(s) 0.98 0.56 -0.05; Ru(s) -0.33 -1.76 0.16; Ru(s) -1.65 0.57 0.07; Ru(s) 5.07 -1.84 0.08; Ru(s) 2.44 -1.80 0.11; Ru(s) 3.69 0.63 0.10; Ru(s) 2.37 2.97 0.07; Ru(s) 7.88 -1.80 0.06; Ru(s) 6.44 0.62 0.06"}}, "notes": ["Whatever has over nine atoms other than H is in a wider cell than the rest. Each energy is taken against its own cell's clean slab."], "run_times": ["a search for a fragment's poses with the learned potential PET-MAD (122 atoms): 853 s on 16 vCPUs (AMD EPYC).", "a search for a step's saddles with the learned potential PET-MAD (123 atoms): 6,517 s on 16 vCPUs (AMD EPYC).", "rev-vdW-DF2 search for a saddle and its ends in our DFT code, with the learned potential PET-MAD choosing the steps (123 atoms): 6,725 s on 16 vCPUs (AMD EPYC).", "rev-vdW-DF2 relaxation of a slab in our DFT code (100 atoms): 82 s on 16 vCPUs (AMD EPYC).", "rev-vdW-DF2 single point on a slab in our DFT code, with a search for lower electronic states, 3 runs (100 to 123 atoms): 47 to 1,282 s each on 16 vCPUs (AMD EPYC).", "r²SCAN+rVV10 single point on a slab in our DFT code, with a search for lower electronic states, 2 runs (100 to 123 atoms): 266 to 657 s each on 16 vCPUs (AMD EPYC).", "optB88-vdW single point on a slab in our DFT code, with a search for lower electronic states, 2 runs (100 to 123 atoms): 78 to 178 s each on 16 vCPUs (AMD EPYC).", "RPBE single point on a slab in our DFT code, with a search for lower electronic states, 2 runs (100 to 123 atoms): 54 to 145 s each on 16 vCPUs (AMD EPYC).", "searches for saddles and their ends with a learned potential, and not DFT (123 atoms): 33 s on one shared H100.", "rev-vdW-DF2 relaxation of a held top in our DFT code, with the learned potential PET-MAD choosing the steps (123 atoms): 486 s on 16 vCPUs (AMD EPYC).", "rev-vdW-DF2 force constants of an adsorbate by finite differences in our DFT code, 4 runs (123 atoms): 1,642 to 2,081 s each on 16 vCPUs (AMD EPYC)."]}